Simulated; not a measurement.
{"formula": "Ag2MgSiSe3S", "space_group": "Cm", "property": "a calculation that gave no result", "of": {"calculation": "a switching path"}, "method": {"name": "a switching path, for the crystal as relaxed in r²SCAN", "program": "The DFT code for the ground state"}, "notes": ["The remaining notes are on the crystal's structure and ground state.", "r²SCAN puts Cu's and Ag's filled d levels too high, so such a compound's gap is typically 0.6 to 1.1 eV too narrow, and can close."], "structure": {"cell": {"a": 7.998, "b": 8.095, "c": 7.183, "beta": 123.52}, "sites": [["Ag", "4b", 0, 0.2327, 0], ["Mg", "2a", 0.4898, 0, 0.482], ["Si", "2a", 1.0006, 0, 0.4858], ["Se", "2a", 0.6573, 0, 0.2548], ["Se", "4b", 0.1082, 0.2273, 0.7121], ["S", "2a", 0.1167, 0, 0.2787]], "relaxed_in": "r²SCAN", "starting_structure": "a calculated one from the Open Quantum Materials Database"}, "ground_state": {"method": "r²SCAN", "program": "dft", "energy_above_hull_meV_per_atom": 54, "magnetic_order": "none"}, "notes_on_the_results": {"notes": ["The polarisation would be the change from a reference, a non-polar structure halfway to the reversed crystal, and each one that DFT was given couldn't be relaxed, or changed too far as it relaxed. The search found only far references, which take a large shear, or a shift of over 1.2 Å for some atom or 0.56 Å as a root mean square. A real crystal may well not switch by so long a route."]}, "run_times": {"this_calculation": ["r²SCAN relaxation (8 atoms, 60 k-points, 13 steps): 30 s on 4 vCPUs (AMD EPYC).", "r²SCAN relaxation, 2 runs (8 atoms): 13 s (245 k-points, 6 steps) and 15 s (600 k-points, 4 steps) on 16 vCPUs (AMD EPYC).", "r²SCAN single point (8 atoms, 600 k-points): 24 s on 4 vCPUs (AMD EPYC).", "Together these used 11 vCPU-minutes."]}}